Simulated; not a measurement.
{"material": "amorphous Be₂Tm₂O₅ on GaN", "family": "amorphous insulators on GaN and silicon carbide", "design": {"channel": "GaN", "host": "Tm", "guest": "Be", "share": 0.5, "nitrogen": 0}, "what": "one periodic stack of amorphous Be₂Tm₂O₅ and GaN(0001), with two interfaces", "formula": "Be28Ga120Tm28H18N120O79", "method": "Quenched from the melt with the learned potential PET-MAD, and partly relaxed in r²SCAN (our DFT code) with the channel's inner planes held. The barriers use this stack's line-up, HSE06 edges for the channel, and dielectric-dependent PBE0 edges for the vibrating glass. The channel is two mirrored halves, whose backs are capped with hydrogen and face each other across a gap.", "check_against_measurements": {"summary": "Barriers for holes were compared with 18 photoemission values from three groups, mostly of simple oxides on GaN. A change of insulator within one group's values was 0.63 eV off, against 1.03 eV for predicting no change, but among the metal oxides alone it was hardly better than predicting no change. Barriers for electrons failed the same check (1.6 eV off, no better than no change), and oxynitrides, the interface's own dipole and the other properties are unchecked.", "properties": {"barrier for holes": {"bar": "missed, with an error in a change of 0.63 eV, where 0.5 was allowed and predicting no change gives 1.03", "least_change_taken_as_resolved": "0.65 eV"}}, "failed": {"barrier for electrons": "an error in a change of 1.63 eV, against a bar of 0.50 and 1.60 for predicting no change"}}, "known_limit": "Against 12 measured cases on GaN and SiC, ten of this method's conduction edges were within about 0.8 eV, as often high as low. MgO's was about 3 eV too low, and that of an oxide of Al and Ti 1.5 eV too high. So a change in the barrier for electrons between insulators was no better than predicting none. Where our DFT code holds a lanthanide's 4f shell in the core, it uses pslibrary's PAW files with an added f projector. That projector was set by agreement with VASP, so a repeat in VASP isn't wholly independent.", "caveats": ["The learned potential treated Tm as Lu. DFT has Tm with its 4f shell in the core, so the edges leave out any 4f levels.", "By our own rule, a cell is partly crystallised if its cations' strongest Bragg peak is over half a perfect crystal's. Glassy ones have 0.15 to 0.4 of it, and some lie between.", "The hybrid's gaps of these glasses can miss those of real films by about 2 eV either way. Silica's is 9.9 eV against a measured 8.9 (Afanas'ev and Stesmans, 2000), and MgO's barriers on GaN are 2.3 eV for holes and 0.1 for electrons, against a measured 1.2 and 2.8 (Supardan and colleagues, 2019)."], "quench_ps": 13.8, "partly_crystallised": false, "strongest_bragg_peak_of_the_cations": 0.165, "barriers_ev": {"electrons": 2.143, "holes": 1.118}, "r2scan_gap_at_one_k_point_ev": 2.321, "largest_force_left_ev_angstrom": 0.074, "structure_from_learned_potential": {"lattice_angstrom": [[9.567, 5.524, 0.0], [-9.567, 5.524, 0.0], [0.0, 0.0, 45.52]], "sites_fractional": [["Ga", 0.9984, 0.5, 0.6172], ["Ga", 0.1658, 0.8333, 0.6182], ["Ga", 0.0006, 0.0018, 0.6175], ["Ga", 0.1686, 0.3317, 0.6154], ["Ga", 0.3335, 0.6687, 0.618], ["Ga", 0.3416, 0.1733, 0.6133], ["Ga", 0.5017, 0.5066, 0.6132], ["Ga", 0.6677, 0.8344, 0.6157], ["Ga", 0.5006, 0.003, 0.6166], ["Ga", 0.6675, 0.3356, 0.6168], ["Ga", 0.8299, 0.6671, 0.615], ["Ga", 0.8341, 0.1721, 0.6146], ["N", 0.1658, 0.667, 0.6032], ["N", 0.3315, 0.9994, 0.6024], ["N", 0.1689, 0.1659, 0.6022], ["N", 0.3311, 0.5026, 0.602], ["N", 0.4998, 0.8349, 0.6034], ["N", 0.5055, 0.3402, 0.6008], ["N", 0.6691, 0.6724, 0.6], ["N", 0.8351, 0.0032, 0.6025], ["N", 0.6649, 0.1685, 0.6019], ["N", 0.8344, 0.5008, 0.6024], ["N", 0.0007, 0.8355, 0.6032], ["N", 0.0037, 0.3372, 0.6022], ["Ga", 0.1665, 0.6666, 0.56], ["Ga", 0.3326, 0.9989, 0.5594], ["Ga", 0.1664, 0.1662, 0.5591], ["Ga", 0.3327, 0.5008, 0.5592], ["Ga", 0.4997, 0.8332, 0.5598], ["Ga", 0.5015, 0.3345, 0.5585], ["Ga", 0.6675, 0.6678, 0.5582], ["Ga", 0.8337, 0.0001, 0.5595], ["Ga", 0.6659, 0.1668, 0.5592], ["Ga", 0.8336, 0.4998, 0.5594], ["Ga", 0.0007, 0.834, 0.5599], ["Ga", 0.0007, 0.3345, 0.5592], ["N", 0.0, 0.5, 0.5453], ["N", 0.1667, 0.8333, 0.5453], ["N", 0.0, 0.0, 0.5453], ["N", 0.1667, 0.3333, 0.5453], ["N", 0.3333, 0.6667, 0.5453], ["N", 0.3333, 0.1667, 0.5453], ["N", 0.5, 0.5, 0.5453], ["N", 0.6667, 0.8333, 0.5453], ["N", 0.5, 0.0, 0.5453], ["N", 0.6667, 0.3333, 0.5453], ["N", 0.8333, 0.6667, 0.5453], ["N", 0.8333, 0.1667, 0.5453], ["Ga", 0.0, 0.5, 0.5023], ["Ga", 0.1667, 0.8333, 0.5023], ["Ga", 0.0, 0.0, 0.5023], ["Ga", 0.1667, 0.3333, 0.5023], ["Ga", 0.3333, 0.6667, 0.5023], ["Ga", 0.3333, 0.1667, 0.5023], ["Ga", 0.5, 0.5, 0.5023], ["Ga", 0.6667, 0.8333, 0.5023], ["Ga", 0.5, 0.0, 0.5023], ["Ga", 0.6667, 0.3333, 0.5023], ["Ga", 0.8333, 0.6667, 0.5023], ["Ga", 0.8333, 0.1667, 0.5023], ["N", 0.1667, 0.6667, 0.4882], ["N", 0.3333, 1.0, 0.4882], ["N", 0.1667, 0.1667, 0.4882], ["N", 0.3333, 0.5, 0.4882], ["N", 0.5, 0.8333, 0.4882], ["N", 0.5, 0.3333, 0.4882], ["N", 0.6667, 0.6667, 0.4882], ["N", 0.8333, 1.0, 0.4882], ["N", 0.6667, 0.1667, 0.4882], ["N", 0.8333, 0.5, 0.4882], ["N", 0.0, 0.8333, 0.4882], ["N", 1.0, 0.3333, 0.4882], ["Ga", 0.1667, 0.6667, 0.4452], ["Ga", 0.3333, 1.0, 0.4452], ["Ga", 0.1667, 0.1667, 0.4452], ["Ga", 0.3333, 0.5, 0.4452], ["Ga", 0.5, 0.8333, 0.4452], ["Ga", 0.5, 0.3333, 0.4452], ["Ga", 0.6667, 0.6667, 0.4452], ["Ga", 0.8333, 1.0, 0.4452], ["Ga", 0.6667, 0.1667, 0.4452], ["Ga", 0.8333, 0.5, 0.4452], ["Ga", 0.0, 0.8333, 0.4452], ["Ga", 1.0, 0.3333, 0.4452], ["N", 0.0, 0.5, 0.4312], ["N", 0.1667, 0.8333, 0.4312], ["N", 0.0, 0.0, 0.4312], ["N", 0.1667, 0.3333, 0.4312], ["N", 0.3333, 0.6667, 0.4312], ["N", 0.3333, 0.1667, 0.4312], ["N", 0.5, 0.5, 0.4312], ["N", 0.6667, 0.8333, 0.4312], ["N", 0.5, 0.0, 0.4312], ["N", 0.6667, 0.3333, 0.4312], ["N", 0.8333, 0.6667, 0.4312], ["N", 0.8333, 0.1667, 0.4312], ["Ga", 0.0, 0.5, 0.3882], ["Ga", 0.1667, 0.8333, 0.3882], ["Ga", 0.0, 0.0, 0.3882], ["Ga", 0.1667, 0.3333, 0.3882], ["Ga", 0.3333, 0.6667, 0.3882], ["Ga", 0.3333, 0.1667, 0.3882], ["Ga", 0.5, 0.5, 0.3882], ["Ga", 0.6667, 0.8333, 0.3882], ["Ga", 0.5, 0.0, 0.3882], ["Ga", 0.6667, 0.3333, 0.3882], ["Ga", 0.8333, 0.6667, 0.3882], ["Ga", 0.8333, 0.1667, 0.3882], ["N", 0.1667, 0.6667, 0.3741], ["N", 0.3333, 1.0, 0.3741], ["N", 0.1667, 0.1667, 0.3741], ["N", 0.3333, 0.5, 0.3741], ["N", 0.5, 0.8333, 0.3741], ["N", 0.5, 0.3333, 0.3741], ["N", 0.6667, 0.6667, 0.3741], ["N", 0.8333, 1.0, 0.3741], ["N", 0.6667, 0.1667, 0.3741], ["N", 0.8333, 0.5, 0.3741], ["N", 0.0, 0.8333, 0.3741], ["N", 1.0, 0.3333, 0.3741], ["H", 0.3333, 1.0, 0.3517], ["H", 0.1667, 0.1667, 0.3517], ["H", 0.3333, 0.5, 0.3517], ["H", 0.5, 0.8333, 0.3517], ["H", 0.6667, 0.6667, 0.3517], ["H", 0.6667, 0.1667, 0.3517], ["H", 0.8333, 0.5, 0.3517], ["H", 0.0, 0.8333, 0.3517], ["H", 1.0, 0.3333, 0.3517], ["Ga", 0.9992, 0.4958, 0.0026], ["Ga", 0.1606, 0.8249, 0.0005], ["Ga", 0.0001, 0.9983, 0.9992], ["Ga", 0.1678, 0.3353, 0.9997], ["Ga", 0.335, 0.673, 0.9976], ["Ga", 0.3273, 0.1545, 0.9981], ["Ga", 0.4985, 0.5024, 0.9994], ["Ga", 0.6673, 0.8315, 0.0015], ["Ga", 0.4994, 0.9983, 0.0015], ["Ga", 0.6662, 0.3336, 0.0077], ["Ga", 0.827, 0.6639, 0.0011], ["Ga", 0.8385, 0.1699, 0.9983], ["N", 0.1669, 0.6641, 0.0139], ["N", 0.3287, 0.9925, 0.0149], ["N", 0.1685, 0.1665, 0.0134], ["N", 0.3334, 0.505, 0.0132], ["N", 0.5003, 0.8324, 0.0144], ["N", 0.4941, 0.3283, 0.012], ["N", 0.6631, 0.6629, 0.016], ["N", 0.8356, 0.0027, 0.0131], ["N", 0.6699, 0.1674, 0.014], ["N", 0.8322, 0.4999, 0.0159], ["N", 0.9965, 0.8304, 0.0141], ["N", 0.0011, 0.3312, 0.0152], ["Ga", 0.168, 0.6671, 0.0571], ["Ga", 0.3324, 0.9991, 0.0572], ["Ga", 0.1669, 0.1667, 0.0564], ["Ga", 0.3331, 0.5013, 0.0563], ["Ga", 0.4995, 0.832, 0.0571], ["Ga", 0.4968, 0.3327, 0.0572], ["Ga", 0.6662, 0.6661, 0.0577], ["Ga", 0.8343, 0.0007, 0.0566], ["Ga", 0.6678, 0.165, 0.0578], ["Ga", 0.8347, 0.5018, 0.0586], ["Ga", 0.9998, 0.8336, 0.057], ["Ga", 0.0004, 0.3324, 0.0574], ["N", 0.0, 0.5, 0.0711], ["N", 0.1667, 0.8333, 0.0711], ["N", 0.0, 0.0, 0.0711], ["N", 0.1667, 0.3333, 0.0711], ["N", 0.3333, 0.6667, 0.0711], ["N", 0.3333, 0.1667, 0.0711], ["N", 0.5, 0.5, 0.0711], ["N", 0.6667, 0.8333, 0.0711], ["N", 0.5, 0.0, 0.0711], ["N", 0.6667, 0.3333, 0.0711], ["N", 0.8333, 0.6667, 0.0711], ["N", 0.8333, 0.1667, 0.0711], ["Ga", 0.0, 0.5, 0.1141], ["Ga", 0.1667, 0.8333, 0.1141], ["Ga", 0.0, 0.0, 0.1141], ["Ga", 0.1667, 0.3333, 0.1141], ["Ga", 0.3333, 0.6667, 0.1141], ["Ga", 0.3333, 0.1667, 0.1141], ["Ga", 0.5, 0.5, 0.1141], ["Ga", 0.6667, 0.8333, 0.1141], ["Ga", 0.5, 0.0, 0.1141], ["Ga", 0.6667, 0.3333, 0.1141], ["Ga", 0.8333, 0.6667, 0.1141], ["Ga", 0.8333, 0.1667, 0.1141], ["N", 0.1667, 0.6667, 0.1282], ["N", 0.3333, 1.0, 0.1282], ["N", 0.1667, 0.1667, 0.1282], ["N", 0.3333, 0.5, 0.1282], ["N", 0.5, 0.8333, 0.1282], ["N", 0.5, 0.3333, 0.1282], ["N", 0.6667, 0.6667, 0.1282], ["N", 0.8333, 1.0, 0.1282], ["N", 0.6667, 0.1667, 0.1282], ["N", 0.8333, 0.5, 0.1282], ["N", 0.0, 0.8333, 0.1282], ["N", 1.0, 0.3333, 0.1282], ["Ga", 0.1667, 0.6667, 0.1712], ["Ga", 0.3333, 1.0, 0.1712], ["Ga", 0.1667, 0.1667, 0.1712], ["Ga", 0.3333, 0.5, 0.1712], ["Ga", 0.5, 0.8333, 0.1712], ["Ga", 0.5, 0.3333, 0.1712], ["Ga", 0.6667, 0.6667, 0.1712], ["Ga", 0.8333, 1.0, 0.1712], ["Ga", 0.6667, 0.1667, 0.1712], ["Ga", 0.8333, 0.5, 0.1712], ["Ga", 0.0, 0.8333, 0.1712], ["Ga", 1.0, 0.3333, 0.1712], ["N", 0.0, 0.5, 0.1852], ["N", 0.1667, 0.8333, 0.1852], ["N", 0.0, 0.0, 0.1852], ["N", 0.1667, 0.3333, 0.1852], ["N", 0.3333, 0.6667, 0.1852], ["N", 0.3333, 0.1667, 0.1852], ["N", 0.5, 0.5, 0.1852], ["N", 0.6667, 0.8333, 0.1852], ["N", 0.5, 0.0, 0.1852], ["N", 0.6667, 0.3333, 0.1852], ["N", 0.8333, 0.6667, 0.1852], ["N", 0.8333, 0.1667, 0.1852], ["Ga", 0.0, 0.5, 0.2282], ["Ga", 0.1667, 0.8333, 0.2282], ["Ga", 0.0, 0.0, 0.2282], ["Ga", 0.1667, 0.3333, 0.2282], ["Ga", 0.3333, 0.6667, 0.2282], ["Ga", 0.3333, 0.1667, 0.2282], ["Ga", 0.5, 0.5, 0.2282], ["Ga", 0.6667, 0.8333, 0.2282], ["Ga", 0.5, 0.0, 0.2282], ["Ga", 0.6667, 0.3333, 0.2282], ["Ga", 0.8333, 0.6667, 0.2282], ["Ga", 0.8333, 0.1667, 0.2282], ["N", 0.1667, 0.6667, 0.2423], ["N", 0.3333, 1.0, 0.2423], ["N", 0.1667, 0.1667, 0.2423], ["N", 0.3333, 0.5, 0.2423], ["N", 0.5, 0.8333, 0.2423], ["N", 0.5, 0.3333, 0.2423], ["N", 0.6667, 0.6667, 0.2423], ["N", 0.8333, 1.0, 0.2423], ["N", 0.6667, 0.1667, 0.2423], ["N", 0.8333, 0.5, 0.2423], ["N", 0.0, 0.8333, 0.2423], ["N", 1.0, 0.3333, 0.2423], ["H", 0.3333, 1.0, 0.2647], ["H", 0.1667, 0.1667, 0.2647], ["H", 0.3333, 0.5, 0.2647], ["H", 0.5, 0.8333, 0.2647], ["H", 0.6667, 0.6667, 0.2647], ["H", 0.6667, 0.1667, 0.2647], ["H", 0.8333, 0.5, 0.2647], ["H", 0.0, 0.8333, 0.2647], ["H", 1.0, 0.3333, 0.2647], ["O", 0.673, 0.6967, 0.917], ["O", 0.1469, 0.4536, 0.7223], ["O", 0.1242, 0.6336, 0.9122], ["O", 0.8687, 0.2039, 0.9582], ["Tm", 0.8071, 0.7837, 0.7778], ["Be", 0.663, 0.6559, 0.9511], ["Be", 0.1016, 0.9416, 0.8759], ["Be", 0.6656, 0.6765, 0.6639], ["O", 0.5488, 0.4288, 0.8895], ["O", 0.8956, 0.3898, 0.774], ["O", 0.9766, 0.1873, 0.7641], ["Be", 0.2253, 0.747, 0.9353], ["Tm", 0.0967, 0.9092, 0.7391], ["O", 0.7873, 0.1327, 0.7103], ["O", 0.7326, 0.8457, 0.735], ["Tm", 0.638, 0.3025, 0.89], ["Tm", 0.3603, 0.383, 0.8642], ["Be", 0.7388, 0.7374, 0.8339], ["O", 0.146, 0.3438, 0.8532], ["O", 0.0458, 0.0414, 0.8826], ["O", 0.5058, 0.5255, 0.9593], ["O", 0.7917, 0.635, 0.9616], ["O", 0.151, 0.117, 0.7245], ["Tm", 0.9686, 0.6726, 0.6819], ["O", 0.5694, 0.887, 0.9179], ["Tm", 0.2001, 0.1646, 0.6797], ["O", 0.3346, 0.8926, 0.9226], ["O", 0.9016, 0.4626, 0.8682], ["O", 0.1423, 0.4032, 0.7911], ["Tm", 0.8361, 0.8366, 0.8876], ["Be", 0.7151, 0.9139, 0.8179], ["O", 0.7268, 0.1103, 0.878], ["O", 0.2533, 0.6726, 0.7841], ["O", 0.4462, 0.8015, 0.7226], ["O", 0.033, 0.9607, 0.7787], ["O", 0.3755, 0.5317, 0.823], ["Tm", 0.1627, 0.4796, 0.677], ["O", 0.1771, 0.3229, 0.6564], ["O", 0.6475, 0.5816, 0.7591], ["Tm", 0.9406, 0.6217, 0.934], ["O", 0.3785, 0.2005, 0.6541], ["O", 0.3778, 0.5316, 0.7647], ["Be", 0.8822, 0.3431, 0.9475], ["O", 0.9464, 0.676, 0.7684], ["O", 0.8162, 0.9775, 0.7916], ["O", 0.6824, 0.8267, 0.6566], ["O", 0.8319, 0.1809, 0.6546], ["Tm", 0.2474, 0.0869, 0.8039], ["O", 0.8189, 0.3813, 0.92], ["O", 0.6051, 0.9607, 0.828], ["O", 0.4517, 0.9769, 0.8672], ["O", 0.3465, 0.05, 0.6987], ["Tm", 0.0867, 0.6824, 0.8683], ["O", 0.9249, 0.8007, 0.7102], ["Tm", 0.8411, 0.3918, 0.8231], ["O", 0.5023, 0.0015, 0.9622], ["Be", 0.4258, 0.9961, 0.8985], ["O", 0.6353, 0.232, 0.8435], ["O", 0.6154, 0.3188, 0.7203], ["O", 0.9854, 0.2937, 0.8983], ["O", 0.6569, 0.6681, 0.8618], ["O", 0.0058, 0.0242, 0.6585], ["Be", 0.1913, 0.6749, 0.8143], ["O", 0.295, 0.0092, 0.7608], ["Tm", 0.5498, 0.4136, 0.6819], ["O", 0.5232, 0.5423, 0.6522], ["Tm", 0.3368, 0.8404, 0.6862], ["Be", 0.6784, 0.8484, 0.9312], ["Be", 0.1513, 0.963, 0.9545], ["O", 0.1251, 0.804, 0.9584], ["Be", 0.4562, 0.8714, 0.9405], ["O", 0.0326, 0.6182, 0.8193], ["O", 0.6323, 0.7409, 0.8098], ["O", 0.1745, 0.7615, 0.7237], ["Be", 0.9161, 0.3832, 0.8945], ["Tm", 0.7932, 0.3065, 0.6879], ["O", 0.3836, 0.9836, 0.812], ["Tm", 0.5145, 0.6544, 0.731], ["Tm", 0.7526, 0.4595, 0.7539], ["O", 0.9239, 0.2579, 0.8197], ["O", 0.1748, 0.3468, 0.9597], ["O", 0.8999, 0.5024, 0.7156], ["Tm", 0.3996, 0.1956, 0.735], ["O", 0.996, 0.7848, 0.8934], ["O", 0.2793, 0.7343, 0.8425], ["O", 0.8031, 0.6561, 0.6552], ["Be", 0.5285, 0.0014, 0.8047], ["Be", 0.5543, 0.2808, 0.8235], ["O", 0.3167, 0.6678, 0.6592], ["O", 0.8181, 0.9847, 0.9151], ["Tm", 0.7563, 0.0445, 0.7519], ["Be", 0.4215, 0.1002, 0.6689], ["Be", 0.776, 0.7584, 0.7143], ["O", 0.3681, 0.351, 0.7092], ["O", 0.6504, 0.3833, 0.7986], ["Be", 0.1047, 0.3058, 0.8199], ["O", 0.9652, 0.4836, 0.9636], ["Be", 0.4137, 0.0521, 0.943], ["Be", 0.3309, 0.9161, 0.8438], ["O", 0.0355, 0.002, 0.9587], ["O", 0.5711, 0.0153, 0.7722], ["Tm", 0.3404, 0.5128, 0.9335], ["O", 0.85, 0.7088, 0.8189], ["Tm", 0.9293, 0.1302, 0.8571], ["O", 0.6748, 0.8029, 0.9631], ["O", 0.335, 0.7031, 0.9554], ["Be", 0.9833, 0.0731, 0.7888], ["O", 0.1555, 0.8151, 0.6589], ["O", 0.491, 0.139, 0.9142], ["O", 0.4244, 0.5839, 0.8872], ["Be", 0.6996, 0.0138, 0.9042], ["Be", 0.9534, 0.6803, 0.8028], ["Tm", 0.0284, 0.1664, 0.9321], ["O", 0.2312, 0.3293, 0.9051], ["Be", 0.6058, 0.0649, 0.8546], ["Be", 0.9733, 0.3048, 0.7847], ["O", 0.1877, 0.9176, 0.8528], ["Be", 0.2903, 0.541, 0.7915], ["Tm", 0.4952, 0.4694, 0.7944], ["O", 0.649, 0.6345, 0.6992], ["Tm", 0.824, 0.0169, 0.6773], ["Tm", 0.0691, 0.5628, 0.7484], ["Tm", 0.1954, 0.3162, 0.7484], ["O", 0.3036, 0.0846, 0.9595], ["Tm", 0.4754, 0.7189, 0.8481], ["Be", 0.5832, 0.5894, 0.8909], ["O", 0.4793, 0.0093, 0.6569], ["O", 0.0874, 0.1535, 0.8158], ["O", 0.3433, 0.2718, 0.7735], ["O", 0.4162, 0.2789, 0.8298], ["O", 0.8065, 0.9146, 0.8464], ["O", 0.9878, 0.4886, 0.6594], ["Be", 0.1304, 0.3501, 0.8857], ["O", 0.6633, 0.333, 0.6576], ["Tm", 0.3654, 0.864, 0.7588]]}, "structure_after_r2scan": {"lattice_angstrom": [[9.567, 5.524, 0.0], [-9.567, 5.524, 0.0], [0.0, 0.0, 45.52]], "sites_fractional": [["Ga", 0.9989, 0.4996, 0.6173], ["Ga", 0.166, 0.8327, 0.6181], ["Ga", 0.0014, 0.0018, 0.6173], ["Ga", 0.1685, 0.3315, 0.6155], ["Ga", 0.3347, 0.6698, 0.6179], ["Ga", 0.342, 0.1733, 0.6132], ["Ga", 0.502, 0.5066, 0.6132], ["Ga", 0.6687, 0.8345, 0.6157], ["Ga", 0.5012, 0.0032, 0.6165], ["Ga", 0.6683, 0.3356, 0.6167], ["Ga", 0.8303, 0.6665, 0.6151], ["Ga", 0.8341, 0.1709, 0.6151], ["N", 0.1664, 0.6667, 0.6031], ["N", 0.332, 0.9994, 0.6023], ["N", 0.1696, 0.1664, 0.602], ["N", 0.3314, 0.5028, 0.602], ["N", 0.5009, 0.8355, 0.6033], ["N", 0.5062, 0.3404, 0.6007], ["N", 0.6697, 0.6722, 0.5999], ["N", 0.8358, 0.0032, 0.6024], ["N", 0.6658, 0.1686, 0.6019], ["N", 0.8353, 0.5008, 0.6023], ["N", 0.0009, 0.8351, 0.6032], ["N", 0.0033, 0.3363, 0.6023], ["Ga", 0.1665, 0.6665, 0.5601], ["Ga", 0.3326, 0.9988, 0.5595], ["Ga", 0.1665, 0.1663, 0.5592], ["Ga", 0.3326, 0.5008, 0.5593], ["Ga", 0.4999, 0.8333, 0.5599], ["Ga", 0.5017, 0.3346, 0.5586], ["Ga", 0.6676, 0.6679, 0.5583], ["Ga", 0.8338, 0.0002, 0.5596], ["Ga", 0.6662, 0.1669, 0.5593], ["Ga", 0.8337, 0.4999, 0.5595], ["Ga", 0.0006, 0.8339, 0.56], ["Ga", 0.0006, 0.3344, 0.5594], ["N", 0.0, 0.5, 0.5453], ["N", 0.1667, 0.8333, 0.5453], ["N", 0.0, 0.0, 0.5453], ["N", 0.1667, 0.3333, 0.5453], ["N", 0.3333, 0.6667, 0.5453], ["N", 0.3333, 0.1667, 0.5453], ["N", 0.5, 0.5, 0.5453], ["N", 0.6667, 0.8333, 0.5453], ["N", 0.5, 0.0, 0.5453], ["N", 0.6667, 0.3333, 0.5453], ["N", 0.8333, 0.6667, 0.5453], ["N", 0.8333, 0.1667, 0.5453], ["Ga", 0.0, 0.5, 0.5023], ["Ga", 0.1667, 0.8333, 0.5023], ["Ga", 0.0, 0.0, 0.5023], ["Ga", 0.1667, 0.3333, 0.5023], ["Ga", 0.3333, 0.6667, 0.5023], ["Ga", 0.3333, 0.1667, 0.5023], ["Ga", 0.5, 0.5, 0.5023], ["Ga", 0.6667, 0.8333, 0.5023], ["Ga", 0.5, 0.0, 0.5023], ["Ga", 0.6667, 0.3333, 0.5023], ["Ga", 0.8333, 0.6667, 0.5023], ["Ga", 0.8333, 0.1667, 0.5023], ["N", 0.1667, 0.6667, 0.4882], ["N", 0.3333, 1.0, 0.4882], ["N", 0.1667, 0.1667, 0.4882], ["N", 0.3333, 0.5, 0.4882], ["N", 0.5, 0.8333, 0.4882], ["N", 0.5, 0.3333, 0.4882], ["N", 0.6667, 0.6667, 0.4882], ["N", 0.8333, 1.0, 0.4882], ["N", 0.6667, 0.1667, 0.4882], ["N", 0.8333, 0.5, 0.4882], ["N", 0.0, 0.8333, 0.4882], ["N", 1.0, 0.3333, 0.4882], ["Ga", 0.1667, 0.6667, 0.4452], ["Ga", 0.3333, 1.0, 0.4452], ["Ga", 0.1667, 0.1667, 0.4452], ["Ga", 0.3333, 0.5, 0.4452], ["Ga", 0.5, 0.8333, 0.4452], ["Ga", 0.5, 0.3333, 0.4452], ["Ga", 0.6667, 0.6667, 0.4452], ["Ga", 0.8333, 1.0, 0.4452], ["Ga", 0.6667, 0.1667, 0.4452], ["Ga", 0.8333, 0.5, 0.4452], ["Ga", 0.0, 0.8333, 0.4452], ["Ga", 1.0, 0.3333, 0.4452], ["N", 0.0, 0.5, 0.4312], ["N", 0.1667, 0.8333, 0.4312], ["N", 0.0, 0.0, 0.4312], ["N", 0.1667, 0.3333, 0.4312], ["N", 0.3333, 0.6667, 0.4312], ["N", 0.3333, 0.1667, 0.4312], ["N", 0.5, 0.5, 0.4312], ["N", 0.6667, 0.8333, 0.4312], ["N", 0.5, 0.0, 0.4312], ["N", 0.6667, 0.3333, 0.4312], ["N", 0.8333, 0.6667, 0.4312], ["N", 0.8333, 0.1667, 0.4312], ["Ga", 0.0, 0.5, 0.3882], ["Ga", 0.1667, 0.8333, 0.3882], ["Ga", 0.0, 0.0, 0.3882], ["Ga", 0.1667, 0.3333, 0.3882], ["Ga", 0.3333, 0.6667, 0.3882], ["Ga", 0.3333, 0.1667, 0.3882], ["Ga", 0.5, 0.5, 0.3882], ["Ga", 0.6667, 0.8333, 0.3882], ["Ga", 0.5, 0.0, 0.3882], ["Ga", 0.6667, 0.3333, 0.3882], ["Ga", 0.8333, 0.6667, 0.3882], ["Ga", 0.8333, 0.1667, 0.3882], ["N", 0.1667, 0.6667, 0.3741], ["N", 0.3333, 1.0, 0.3741], ["N", 0.1667, 0.1667, 0.3741], ["N", 0.3333, 0.5, 0.3741], ["N", 0.5, 0.8333, 0.3741], ["N", 0.5, 0.3333, 0.3741], ["N", 0.6667, 0.6667, 0.3741], ["N", 0.8333, 1.0, 0.3741], ["N", 0.6667, 0.1667, 0.3741], ["N", 0.8333, 0.5, 0.3741], ["N", 0.0, 0.8333, 0.3741], ["N", 1.0, 0.3333, 0.3741], ["H", 0.3333, 1.0, 0.3517], ["H", 0.1667, 0.1667, 0.3517], ["H", 0.3333, 0.5, 0.3517], ["H", 0.5, 0.8333, 0.3517], ["H", 0.6667, 0.6667, 0.3517], ["H", 0.6667, 0.1667, 0.3517], ["H", 0.8333, 0.5, 0.3517], ["H", 0.0, 0.8333, 0.3517], ["H", 1.0, 0.3333, 0.3517], ["Ga", 0.9987, 0.4946, 0.0024], ["Ga", 0.1602, 0.8235, 0.0003], ["Ga", 0.9997, 0.9968, 0.9989], ["Ga", 0.1672, 0.3343, 0.9993], ["Ga", 0.335, 0.6725, 0.9976], ["Ga", 0.3264, 0.1534, 0.9981], ["Ga", 0.4979, 0.5014, 0.9993], ["Ga", 0.6672, 0.8308, 0.0014], ["Ga", 0.4991, 0.9979, 0.0014], ["Ga", 0.6669, 0.3338, 0.0072], ["Ga", 0.8264, 0.6628, 0.0009], ["Ga", 0.8388, 0.1689, 0.9979], ["N", 0.1666, 0.6631, 0.014], ["N", 0.3283, 0.9916, 0.0149], ["N", 0.1679, 0.1655, 0.0133], ["N", 0.3328, 0.5042, 0.0132], ["N", 0.5006, 0.8323, 0.0144], ["N", 0.494, 0.3274, 0.012], ["N", 0.6629, 0.6621, 0.016], ["N", 0.8357, 0.0019, 0.0131], ["N", 0.67, 0.1671, 0.0139], ["N", 0.8325, 0.4998, 0.016], ["N", 0.9963, 0.8293, 0.014], ["N", 0.0009, 0.3303, 0.0152], ["Ga", 0.1679, 0.667, 0.0569], ["Ga", 0.3322, 0.9989, 0.0571], ["Ga", 0.1667, 0.1667, 0.0562], ["Ga", 0.3328, 0.5012, 0.0562], ["Ga", 0.4995, 0.832, 0.0569], ["Ga", 0.4968, 0.3326, 0.0569], ["Ga", 0.6662, 0.6661, 0.0576], ["Ga", 0.8344, 0.0007, 0.0563], ["Ga", 0.6679, 0.1651, 0.0575], ["Ga", 0.8347, 0.5019, 0.0584], ["Ga", 0.9997, 0.8334, 0.0568], ["Ga", 0.0004, 0.3323, 0.0572], ["N", 0.0, 0.5, 0.0711], ["N", 0.1667, 0.8333, 0.0711], ["N", 0.0, 0.0, 0.0711], ["N", 0.1667, 0.3333, 0.0711], ["N", 0.3333, 0.6667, 0.0711], ["N", 0.3333, 0.1667, 0.0711], ["N", 0.5, 0.5, 0.0711], ["N", 0.6667, 0.8333, 0.0711], ["N", 0.5, 0.0, 0.0711], ["N", 0.6667, 0.3333, 0.0711], ["N", 0.8333, 0.6667, 0.0711], ["N", 0.8333, 0.1667, 0.0711], ["Ga", 0.0, 0.5, 0.1141], ["Ga", 0.1667, 0.8333, 0.1141], ["Ga", 0.0, 0.0, 0.1141], ["Ga", 0.1667, 0.3333, 0.1141], ["Ga", 0.3333, 0.6667, 0.1141], ["Ga", 0.3333, 0.1667, 0.1141], ["Ga", 0.5, 0.5, 0.1141], ["Ga", 0.6667, 0.8333, 0.1141], ["Ga", 0.5, 0.0, 0.1141], ["Ga", 0.6667, 0.3333, 0.1141], ["Ga", 0.8333, 0.6667, 0.1141], ["Ga", 0.8333, 0.1667, 0.1141], ["N", 0.1667, 0.6667, 0.1282], ["N", 0.3333, 1.0, 0.1282], ["N", 0.1667, 0.1667, 0.1282], ["N", 0.3333, 0.5, 0.1282], ["N", 0.5, 0.8333, 0.1282], ["N", 0.5, 0.3333, 0.1282], ["N", 0.6667, 0.6667, 0.1282], ["N", 0.8333, 1.0, 0.1282], ["N", 0.6667, 0.1667, 0.1282], ["N", 0.8333, 0.5, 0.1282], ["N", 0.0, 0.8333, 0.1282], ["N", 1.0, 0.3333, 0.1282], ["Ga", 0.1667, 0.6667, 0.1712], ["Ga", 0.3333, 1.0, 0.1712], ["Ga", 0.1667, 0.1667, 0.1712], ["Ga", 0.3333, 0.5, 0.1712], ["Ga", 0.5, 0.8333, 0.1712], ["Ga", 0.5, 0.3333, 0.1712], ["Ga", 0.6667, 0.6667, 0.1712], ["Ga", 0.8333, 1.0, 0.1712], ["Ga", 0.6667, 0.1667, 0.1712], ["Ga", 0.8333, 0.5, 0.1712], ["Ga", 0.0, 0.8333, 0.1712], ["Ga", 1.0, 0.3333, 0.1712], ["N", 0.0, 0.5, 0.1852], ["N", 0.1667, 0.8333, 0.1852], ["N", 0.0, 0.0, 0.1852], ["N", 0.1667, 0.3333, 0.1852], ["N", 0.3333, 0.6667, 0.1852], ["N", 0.3333, 0.1667, 0.1852], ["N", 0.5, 0.5, 0.1852], ["N", 0.6667, 0.8333, 0.1852], ["N", 0.5, 0.0, 0.1852], ["N", 0.6667, 0.3333, 0.1852], ["N", 0.8333, 0.6667, 0.1852], ["N", 0.8333, 0.1667, 0.1852], ["Ga", 0.0, 0.5, 0.2282], ["Ga", 0.1667, 0.8333, 0.2282], ["Ga", 0.0, 0.0, 0.2282], ["Ga", 0.1667, 0.3333, 0.2282], ["Ga", 0.3333, 0.6667, 0.2282], ["Ga", 0.3333, 0.1667, 0.2282], ["Ga", 0.5, 0.5, 0.2282], ["Ga", 0.6667, 0.8333, 0.2282], ["Ga", 0.5, 0.0, 0.2282], ["Ga", 0.6667, 0.3333, 0.2282], ["Ga", 0.8333, 0.6667, 0.2282], ["Ga", 0.8333, 0.1667, 0.2282], ["N", 0.1667, 0.6667, 0.2423], ["N", 0.3333, 1.0, 0.2423], ["N", 0.1667, 0.1667, 0.2423], ["N", 0.3333, 0.5, 0.2423], ["N", 0.5, 0.8333, 0.2423], ["N", 0.5, 0.3333, 0.2423], ["N", 0.6667, 0.6667, 0.2423], ["N", 0.8333, 1.0, 0.2423], ["N", 0.6667, 0.1667, 0.2423], ["N", 0.8333, 0.5, 0.2423], ["N", 0.0, 0.8333, 0.2423], ["N", 1.0, 0.3333, 0.2423], ["H", 0.3333, 1.0, 0.2647], ["H", 0.1667, 0.1667, 0.2647], ["H", 0.3333, 0.5, 0.2647], ["H", 0.5, 0.8333, 0.2647], ["H", 0.6667, 0.6667, 0.2647], ["H", 0.6667, 0.1667, 0.2647], ["H", 0.8333, 0.5, 0.2647], ["H", 0.0, 0.8333, 0.2647], ["H", 1.0, 0.3333, 0.2647], ["O", 0.6702, 0.6929, 0.9171], ["O", 0.1554, 0.4574, 0.7225], ["O", 0.1255, 0.6296, 0.9128], ["O", 0.8697, 0.2006, 0.958], ["Tm", 0.8075, 0.7828, 0.7781], ["Be", 0.6613, 0.6529, 0.9511], ["Be", 0.1015, 0.9367, 0.8769], ["Be", 0.6676, 0.6759, 0.6638], ["O", 0.5477, 0.4257, 0.8892], ["O", 0.8972, 0.3892, 0.7738], ["O", 0.9773, 0.1865, 0.7643], ["Be", 0.2244, 0.7457, 0.9356], ["Tm", 0.0965, 0.9092, 0.7389], ["O", 0.7972, 0.1369, 0.7108], ["O", 0.7309, 0.8448, 0.7348], ["Tm", 0.6365, 0.2979, 0.8895], ["Tm", 0.3579, 0.3785, 0.8639], ["Be", 0.7397, 0.7354, 0.8342], ["O", 0.1451, 0.3446, 0.8532], ["O", 0.0459, 0.0374, 0.8835], ["O", 0.5039, 0.525, 0.9595], ["O", 0.7892, 0.63, 0.9616], ["O", 0.151, 0.1172, 0.7244], ["Tm", 0.9706, 0.6722, 0.6824], ["O", 0.5682, 0.8853, 0.9182], ["Tm", 0.2027, 0.1654, 0.6798], ["O", 0.3331, 0.8912, 0.9225], ["O", 0.9014, 0.4595, 0.8683], ["O", 0.1429, 0.4027, 0.791], ["Tm", 0.8353, 0.8318, 0.8877], ["Be", 0.7151, 0.9121, 0.8181], ["O", 0.7255, 0.1101, 0.8785], ["O", 0.2564, 0.6716, 0.7847], ["O", 0.4469, 0.8028, 0.7233], ["O", 0.033, 0.9615, 0.7785], ["O", 0.3757, 0.5286, 0.8232], ["Tm", 0.1677, 0.4829, 0.6772], ["O", 0.1778, 0.3234, 0.6563], ["O", 0.6483, 0.5812, 0.7586], ["Tm", 0.9376, 0.6163, 0.9334], ["O", 0.3801, 0.2012, 0.6537], ["O", 0.3791, 0.5302, 0.7651], ["Be", 0.8816, 0.3391, 0.9474], ["O", 0.9477, 0.6755, 0.7685], ["O", 0.816, 0.9768, 0.7918], ["O", 0.6852, 0.8261, 0.6563], ["O", 0.8305, 0.1746, 0.655], ["Tm", 0.2459, 0.0848, 0.8038], ["O", 0.8174, 0.3766, 0.9201], ["O", 0.6049, 0.9585, 0.8285], ["O", 0.4515, 0.9799, 0.8672], ["O", 0.3482, 0.0522, 0.6984], ["Tm", 0.0892, 0.6793, 0.8685], ["O", 0.9234, 0.8021, 0.7096], ["Tm", 0.8415, 0.3919, 0.8227], ["O", 0.5014, 0.0023, 0.9621], ["Be", 0.4227, 0.9963, 0.8984], ["O", 0.6362, 0.2296, 0.8427], ["O", 0.6201, 0.3185, 0.7197], ["O", 0.9833, 0.2889, 0.898], ["O", 0.6567, 0.664, 0.8618], ["O", 0.009, 0.0247, 0.658], ["Be", 0.1945, 0.6754, 0.8147], ["O", 0.2947, 0.0099, 0.7608], ["Tm", 0.5538, 0.4149, 0.6819], ["O", 0.5242, 0.5422, 0.6521], ["Tm", 0.3384, 0.8433, 0.6868], ["Be", 0.6773, 0.8461, 0.9312], ["Be", 0.1507, 0.9596, 0.9542], ["O", 0.1242, 0.801, 0.9585], ["Be", 0.4555, 0.8718, 0.9406], ["O", 0.0356, 0.6191, 0.8193], ["O", 0.6336, 0.7392, 0.8099], ["O", 0.1738, 0.7608, 0.7233], ["Be", 0.9119, 0.3764, 0.8942], ["Tm", 0.7953, 0.3057, 0.6881], ["O", 0.3794, 0.9747, 0.8116], ["Tm", 0.511, 0.6504, 0.7306], ["Tm", 0.7558, 0.4607, 0.7537], ["O", 0.9244, 0.2576, 0.8196], ["O", 0.175, 0.3436, 0.9595], ["O", 0.9046, 0.5016, 0.7156], ["Tm", 0.4037, 0.197, 0.7352], ["O", 0.9963, 0.7796, 0.8942], ["O", 0.2815, 0.7325, 0.8431], ["O", 0.8035, 0.6537, 0.6552], ["Be", 0.5293, 0.0017, 0.8055], ["Be", 0.556, 0.2795, 0.823], ["O", 0.3208, 0.6723, 0.659], ["O", 0.8164, 0.9815, 0.915], ["Tm", 0.7566, 0.045, 0.7524], ["Be", 0.4228, 0.1012, 0.6686], ["Be", 0.7744, 0.7568, 0.7148], ["O", 0.3719, 0.3528, 0.7092], ["O", 0.6512, 0.3819, 0.7981], ["Be", 0.1043, 0.3059, 0.8199], ["O", 0.9629, 0.4797, 0.9636], ["Be", 0.4129, 0.0524, 0.943], ["Be", 0.3302, 0.9134, 0.844], ["O", 0.035, 0.9984, 0.9587], ["O", 0.5729, 0.019, 0.773], ["Tm", 0.3386, 0.5127, 0.933], ["O", 0.8513, 0.707, 0.8192], ["Tm", 0.9295, 0.1288, 0.8568], ["O", 0.6766, 0.8017, 0.9631], ["O", 0.3356, 0.7043, 0.9558], ["Be", 0.9833, 0.0728, 0.7891], ["O", 0.1564, 0.8143, 0.6587], ["O", 0.4879, 0.1383, 0.9145], ["O", 0.4238, 0.5803, 0.887], ["Be", 0.6989, 0.0125, 0.9044], ["Be", 0.9559, 0.6809, 0.803], ["Tm", 0.0305, 0.1626, 0.931], ["O", 0.2285, 0.3271, 0.9048], ["Be", 0.6058, 0.0631, 0.8548], ["Be", 0.9738, 0.3041, 0.7847], ["O", 0.1877, 0.9138, 0.8537], ["Be", 0.2917, 0.5392, 0.7919], ["Tm", 0.4971, 0.4688, 0.7944], ["O", 0.6505, 0.6346, 0.699], ["Tm", 0.8272, 0.0127, 0.6785], ["Tm", 0.0735, 0.5619, 0.749], ["Tm", 0.1961, 0.3149, 0.7488], ["O", 0.3021, 0.0832, 0.9595], ["Tm", 0.4778, 0.7164, 0.8482], ["Be", 0.581, 0.5852, 0.8908], ["O", 0.4798, 0.0097, 0.6567], ["O", 0.0886, 0.1536, 0.816], ["O", 0.3431, 0.2699, 0.7736], ["O", 0.4175, 0.2758, 0.8296], ["O", 0.8059, 0.9114, 0.8464], ["O", 0.9895, 0.4885, 0.6593], ["Be", 0.1287, 0.3495, 0.8856], ["O", 0.6653, 0.3322, 0.6573], ["Tm", 0.367, 0.866, 0.7602]]}, "definitions": "The barrier for holes is the channel's valence edge less the insulator's, and that for electrons is the insulator's conduction edge less the channel's. By our own rule, the glass's valence edge passes over one filled level for every 20 anions, which in oxides usually puts it 0.2 to 0.7 eV under the highest, and with nitrogen can put it further. Its conduction edge passes over up to as many empty levels that are spread over fewer than ten atoms.", "run_times": ["r²SCAN and HSE06 on the channel's crystal in our DFT code (4 atoms): 11 s on 16 vCPUs (Intel Xeon).", "melt, quench and vibrations of the glass with PET-MAD, 6 runs (117 atoms): 2,082 to 2,470 s each on 4 vCPUs (AMD EPYC).", "r²SCAN relaxation of the glass in our DFT code, 6 runs (117 atoms): 96 to 357 s each on 16 vCPUs (AMD EPYC, Intel Xeon).", "levels of the glass in our DFT code, once with HSE06 and twice with dielectric-dependent PBE0, 6 runs (117 atoms): 217 to 625 s each on 16 vCPUs (AMD EPYC, Intel Xeon).", "melt and quench of the insulator on the channel with PET-MAD, 10 runs (303 atoms): 866 to 1,833 s each on 16 vCPUs (AMD EPYC, Intel Xeon).", "r²SCAN relaxation of the stack in our DFT code, 10 runs (393 atoms): 395 to 1,281 s each on 16 vCPUs (AMD EPYC, Intel Xeon)."]}